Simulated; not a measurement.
{"formula": "La2Mg4NiIr", "space_group": "Amm2", "property": "relaxed structure and formation energy", "method": {"name": "r²SCAN", "program": "dft", "known_error": "On alloys and other crystals with few anions or none in our tests, it missed measured formation enthalpies by 0.05 eV per atom and volumes by 1.5% on average. Its competing phases and elements may have used any of our builds. Put on one zero, their energies agreed within 0.13 meV per atom in nine of ten, but about one magnetic run in fifty ended in another state."}, "notes": ["A learned potential took the relaxation's first steps, and DFT finished it. No distortion of lower symmetry was looked for, except any that an order of spins or orbitals brings, so the crystal may be unstable against one.", "The values with spin–orbit coupling rest on a further run, with no atom moved. All the others leave it out.", "The hull is built from a list of measured and predicted phases of these elements, in the same method. Most of those were relaxed by a learned potential and then loosely by DFT, which in a few left the potential's cell as it was.", "In our tests the cohesive energies of 22 transition metals missed by 0.4 eV per atom on average, and a compound carries its elements' errors in proportion.", "The states at the Fermi level are averaged over about 0.1 eV.", "A label such as La1 counts that element's sites, in the structure's order.", "Our list of phases has no other structure of this formula, so none was compared."], "values": {"formation_energy_eV_per_atom": -0.354, "energy_above_hull_meV_per_atom": 1, "cohesive_energy_eV_per_atom": 3.66, "band_gap_eV": 0.0, "states_at_fermi_level_per_eV_per_atom": 0.63, "unenhanced_sommerfeld_coefficient_mJ_per_K2_per_mol_of_atoms": 1.47, "density_g_per_cm3": 5.74, "volume_Å3_per_atom": 22.62, "magnetic_order": "none", "formation_energy_with_spin_orbit_eV_per_atom": -0.347, "band_gap_with_spin_orbit_eV": 0.0, "states_at_fermi_level_with_spin_orbit_per_eV_per_atom": 0.62, "dimensions_of_bonding": 3, "is_polar": true, "nearest_neighbours_Å": {"Mg–Ni": 2.74, "Mg–Ir": 2.75, "La–Ni": 2.94, "La–Ir": 2.97}, "neighbours": {"La1": "3 Ni (1 at 2.94 and 2 at 3.04 Å) and 10 Mg (2 at 3.33, 4 at 3.45 and 4 at 3.47 Å)", "La2": "3 Ir (1 at 2.97 and 2 at 3.01 Å) and 10 Mg (2 at 3.31, 4 at 3.46 and 4 at 3.50 Å)", "Mg1": "2 Ni at 2.74 Å, 1 Ir at 2.85 Å, 4 Mg (2 at 2.98, 1 at 3.26 and 1 at 3.36 Å) and 5 La (1 at 3.33, 2 at 3.46 and 2 at 3.47 Å)", "Mg2": "2 Ir at 2.75 Å, 1 Ni at 2.83 Å, 4 Mg (2 at 2.98, 1 at 3.29 and 1 at 3.36 Å) and 5 La (1 at 3.31, 2 at 3.45 and 2 at 3.50 Å)", "Ni": "6 Mg (4 at 2.74 and 2 at 2.83 Å) and 3 La (1 at 2.94 and 2 at 3.04 Å)", "Ir": "6 Mg (4 at 2.75 and 2 at 2.85 Å) and 3 La (1 at 2.97 and 2 at 3.01 Å)"}, "lowest_mixture_of_other_formulas": [{"formula": "LaMgIr", "space_group": "Pnma", "share_of_atoms": 0.344, "formation_energy_eV_per_atom": -0.656, "structure_is_by_analogy": true}, {"formula": "La6Mg23Ir", "space_group": "Fm-3m", "share_of_atoms": 0.312, "formation_energy_eV_per_atom": -0.182, "structure_is_by_analogy": true}, {"formula": "LaMg2Ni", "space_group": "Cmcm", "share_of_atoms": 0.188, "formation_energy_eV_per_atom": -0.208, "structure_is_from": "the Materials Project"}, {"formula": "LaMg2Ni3", "space_group": "P6/mmm", "share_of_atoms": 0.156, "formation_energy_eV_per_atom": -0.221, "structure_is_by_analogy": true}], "energy_above_that_mixture_meV_per_atom": 1}, "structure": {"cell": {"a": 8.42, "b": 4.181, "c": 10.279}, "sites": [["La", "2a", 0, 0, 0], ["La", "2b", 0.5, 0, 0.1245], ["Mg", "4c", 0.1935, 0, 0.7176], ["Mg", "4c", 0.3044, 0, 0.4034], ["Ni", "2a", 0, 0, 0.2858], ["Ir", "2b", 0.5, 0, 0.8352]], "relaxed_in": "r²SCAN", "before_relaxation": {"source": "a calculated one from the Open Quantum Materials Database", "space_group": "Amm2", "cell": {"a": 8.41, "b": 4.202, "c": 10.323}, "sites": [["La", "2a", 0, 0, 0], ["La", "2b", 0.5, 0, 0.125], ["Mg", "4c", 0.1931, 0, 0.7161], ["Mg", "4c", 0.3033, 0, 0.4057], ["Ni", "2a", 0, 0, 0.2878], ["Ir", "2b", 0.5, 0, 0.8342]]}}, "notes_on_the_results": {"notes": ["The formation energy is relative to double hcp La, hcp Mg, ferromagnetic fcc Ni and fcc Ir.", "The relaxed crystal is itself among the listed phases, one from OQMD.", "No lower state came from starting with parallel spins."]}, "run_times": {"relaxation_and_ground_state": ["The learned potential PET-OMat, first guess at the structure, which DFT may not use (8 atoms): 6 s on 4 vCPUs (AMD EPYC).", "r²SCAN single point, 5 runs (8 atoms): from 14 s (240 k-points, light settings) to 31 s (240 k-points, spin-polarised, light settings) on 4 vCPUs (AMD EPYC), summing to 2.1 min.", "r²SCAN relaxation (8 atoms, 240 k-points, 5 steps): 16 s on 16 vCPUs (AMD EPYC).", "r²SCAN single point with band energies (8 atoms, 240 k-points, bands at 204 k-points): 13 s on 16 vCPUs (AMD EPYC).", "r²SCAN single point with density of states (8 atoms, 108 k-points, 864-point k-mesh for the density of states): 32 s on 4 vCPUs (AMD EPYC).", "r²SCAN+SOC single point with density of states (8 atoms, 108 k-points, 864-point k-mesh for the density of states): 28 s on 16 vCPUs (AMD EPYC).", "Together these used 26 vCPU-minutes."]}}